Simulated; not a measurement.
{"pair": "Ga–Ga", "atomic_numbers": [31, 31], "series": ["Short-range repulsion between Ga and another atom", "Short-range repulsion between two atoms of one element"], "about": "The energy of two neutral atoms as they're pushed together, over that of the separate atoms in the same method. It sets how an ion scatters and slows in plasma etching, sputtering and implantation. Each value is that of the lowest electronic state found with the nuclei at rest. A real collision can be too fast to stay in that state, and can eject electrons, and in a solid the neighbours change the last few eV.", "method": "All-electron calculations in PySCF, spin-unrestricted, with scalar relativity (spin-free X2C), Gaussian nuclei, density fitting and no spin–orbit coupling. The basis is Dyall's uncontracted all-electron triple-zeta one, to which we added even-tempered diffuse functions, and d and f functions in its gaps. It has no counterpoise correction. Of the functionals, r²SCAN is the main one, and only ωB97M-V has a term for dispersion.", "search": "At each distance r²SCAN searched the spins and the numbers of filled σ, π, δ and φ orbitals, in the like double-zeta basis, with real orbitals and the symmetry C2v. It moved one electron at a time, tried the neighbouring distances' configurations and orbitals, and tried opposite spins on the two atoms. The other methods ranked up to twelve of its configurations within 2 eV of its lowest, in that basis. Its own lowest few and each of theirs were then run in the triple-zeta basis, where each method gives its lowest. They all start from r²SCAN's orbitals, so they can miss a state that it puts higher or lacks, as where Hartree–Fock would part the two spins further, or slide into another of the same symmetry. No solution's stability was tested, so one may be a saddle point, and too high. For each free atom, up to eight within 2 eV were run in every method. A d-block atom was also run from every high-spin filling of its s and d orbitals, and of their hybrids. Under about 100 eV, Hartree–Fock then made a like search of its own for the pair, and gives the lower of its two results. MP2 and CCSD(T) weren't run on that search's states.", "correlated_methods": "CCSD(T) is unrestricted MP2 in the triple-zeta basis, plus the difference between CCSD(T) and MP2 in the double-zeta one, without its highest empty orbitals. For the pair it's the lowest over the configurations that are lowest in r²SCAN, ωB97M-V or MP2. A run with an amplitude over 0.6 has broken down, and isn't counted, for the pair or for an atom. CCSD(T) also needs the same Hartree–Fock determinant in both bases. So under 100 eV it isn't given where a jump in the difference between their MP2 correlation energies suggests otherwise, as at about 0.2% of points. MP2 and CCSD(T) correlate the outer 26 of the 62 electrons, and are given only at distances where a gap still lies between those and the rest. In MP2 tests of four heavy pairs that freeze shallow shells, that raised the repulsion by up to 4% at 20 to 110 eV, and by up to 16% at a few eV.", "formulas": "ZBL, Kr–C and Molière aren't calculations of this pair. They're the general screened Coulomb formulas that simulators of sputtering and implantation use, with the last two on Firsov's screening length, as in SDTrimSP's manual (Mutzke et al., report IPP 2019-02).", "numerical_checks": "A sample of 89 pairs was searched again, about twice as widely. Atoms with open d shells are the hardest to search, and there is one such atom in 39 of those pairs, and two in 14. Of the sample's 1845 distances, the second search was over 0.05 eV lower at 5 (at worst by 0.08 eV, for Mg–La at 2.2 Å, or 4% of its energy of 2.11 eV), and the first at 4 (at worst by 0.12 eV, for Br–Zr at 2 Å, or 7.1% of its energy of -1.67 eV). At 24 test geometries of 12 pairs, a much finer grid, exact integrals on the same density, and dropping fewer nearly dependent functions each moved r²SCAN's repulsion by at most 0.004 eV, and at most 0.7%.", "lab_check": "This sort of pair hasn't been checked against measurements, which we have only for pairs of noble gases. Pairs of noble gases missed our check against 26 curves of 14 pairs, which were fitted to the scattering of fast beams between 1954 and 1974, and mostly come from one review (Leonas, Sov. Phys. Usp. 15, 266 (1973)). At the middles of those curves, from 0.4 to 78 eV, r²SCAN's closest approach is off by a mean 5.4% (the mark was 5%, the signed mean is +3.7% and the worst 13%), CCSD(T)'s by 5.4% and the ZBL formula's by 9.7%. In its changes between pairs, of a mean 0.61 Å, r²SCAN is off by 21% (the mark was a third), with the right sign in 219 of the 222 over 0.1 Å.", "free_atoms_in_r²SCAN": {"Ga": {"spin": 1, "highest_filled_level_eV": -3.18}}, "energies_eV": [{"distance_Å": 0.25, "r²SCAN": 9829.1, "LDA": 9808.9, "PBE0": 9824.2, "ωB97M-V": 9829.2, "Hartree–Fock": 9832.8, "ZBL": 10070.4, "Kr–C": 9974.8, "Molière": 9969.4}, {"distance_Å": 0.3, "r²SCAN": 6468.7, "LDA": 6453.0, "PBE0": 6465.2, "ωB97M-V": 6469.5, "Hartree–Fock": 6471.6, "ZBL": 6531.7, "Kr–C": 6520.1, "Molière": 6744.1}, {"distance_Å": 0.35, "r²SCAN": 4301.8, "LDA": 4290.1, "PBE0": 4298.8, "ωB97M-V": 4302.4, "Hartree–Fock": 4301.4, "ZBL": 4421.9, "Kr–C": 4437.8, "Molière": 4774.8}, {"distance_Å": 0.4, "r²SCAN": 2919.5, "LDA": 2910.9, "PBE0": 2917.4, "ωB97M-V": 2920.4, "Hartree–Fock": 2917.7, "ZBL": 3095.4, "Kr–C": 3115.3, "Molière": 3490.8}, {"distance_Å": 0.45, "r²SCAN": 2061.4, "LDA": 2054.8, "PBE0": 2060.0, "ωB97M-V": 2062.6, "Hartree–Fock": 2059.7, "ZBL": 2226.0, "Kr–C": 2241.7, "Molière": 2611.9}, {"distance_Å": 0.5, "r²SCAN": 1505.3, "LDA": 1499.0, "PBE0": 1505.3, "ωB97M-V": 1507.5, "Hartree–Fock": 1509.3, "ZBL": 1636.4, "Kr–C": 1646.5, "Molière": 1988.1}, {"distance_Å": 0.6, "r²SCAN": 834.9, "LDA": 830.0, "PBE0": 835.3, "ωB97M-V": 836.9, "Hartree–Fock": 839.7, "ZBL": 931.4, "Kr–C": 933.4, "Molière": 1194.3}, {"distance_Å": 0.7, "r²SCAN": 483.3, "LDA": 480.0, "PBE0": 483.6, "ωB97M-V": 484.7, "Hartree–Fock": 485.6, "MP2": 484.7, "CCSD(T)": 484.8, "ZBL": 558.5, "Kr–C": 557.2, "Molière": 741.6}, {"distance_Å": 0.8, "r²SCAN": 290.6, "LDA": 287.9, "PBE0": 291.7, "ωB97M-V": 292.2, "Hartree–Fock": 294.9, "MP2": 292.4, "CCSD(T)": 292.5, "ZBL": 348.2, "Kr–C": 345.9, "Molière": 470.9}, {"distance_Å": 0.9, "r²SCAN": 171.3, "LDA": 169.5, "PBE0": 172.2, "ωB97M-V": 172.8, "Hartree–Fock": 173.6, "MP2": 171.3, "CCSD(T)": 171.8, "ZBL": 223.6, "Kr–C": 221.1, "Molière": 304.0}, {"distance_Å": 1.0, "r²SCAN": 101.9, "LDA": 100.5, "PBE0": 102.7, "ωB97M-V": 103.2, "Hartree–Fock": 103.6, "MP2": 101.7, "CCSD(T)": 102.2, "ZBL": 147.2, "Kr–C": 144.6, "Molière": 198.8}, {"distance_Å": 1.1, "r²SCAN": 62.26, "LDA": 61.1, "PBE0": 63.06, "ωB97M-V": 63.47, "Hartree–Fock": 64.26, "MP2": 62.2, "CCSD(T)": 62.62, "ZBL": 98.98, "Kr–C": 96.15, "Molière": 131.3}, {"distance_Å": 1.2, "r²SCAN": 38.88, "LDA": 37.87, "PBE0": 39.66, "ωB97M-V": 40.01, "Hartree–Fock": 41.04, "MP2": 38.92, "CCSD(T)": 39.35, "ZBL": 67.78, "Kr–C": 64.82, "Molière": 87.47}, {"distance_Å": 1.3, "r²SCAN": 24.54, "LDA": 23.62, "PBE0": 25.26, "ωB97M-V": 25.59, "Hartree–Fock": 26.82, "MP2": 24.65, "CCSD(T)": 25.08, "ZBL": 47.19, "Kr–C": 44.16, "Molière": 58.67}, {"distance_Å": 1.4, "r²SCAN": 15.43, "LDA": 14.58, "PBE0": 16.1, "ωB97M-V": 16.41, "Hartree–Fock": 17.76, "MP2": 15.59, "CCSD(T)": 16.0, "ZBL": 33.36, "Kr–C": 30.34, "Molière": 39.59}, {"distance_Å": 1.5, "r²SCAN": 9.494, "LDA": 8.708, "PBE0": 10.1, "ωB97M-V": 10.4, "Hartree–Fock": 11.79, "MP2": 9.674, "CCSD(T)": 10.07, "ZBL": 23.92, "Kr–C": 20.98, "Molière": 26.85}, {"distance_Å": 1.6, "r²SCAN": 5.569, "LDA": 4.847, "PBE0": 6.119, "ωB97M-V": 6.418, "Hartree–Fock": 7.753, "MP2": 5.759, "CCSD(T)": 6.125, "ZBL": 17.37, "Kr–C": 14.6, "Molière": 18.29}, {"distance_Å": 1.8, "r²SCAN": 1.213, "LDA": 0.61, "PBE0": 1.651, "ωB97M-V": 1.952, "Hartree–Fock": 3.093, "MP2": 1.412, "CCSD(T)": 1.702, "ZBL": 9.486, "Kr–C": 7.159, "Molière": 8.584}, {"distance_Å": 2.0, "r²SCAN": -0.672, "LDA": -1.18, "PBE0": -0.328, "ωB97M-V": -0.03, "Hartree–Fock": 0.95, "MP2": -0.464, "CCSD(T)": -0.249, "ZBL": 5.386, "Kr–C": 3.56, "Molière": 4.079}, {"distance_Å": 2.2, "r²SCAN": -1.385, "LDA": -1.829, "PBE0": -1.115, "ωB97M-V": -0.829, "Hartree–Fock": 0.045, "MP2": -1.165, "CCSD(T)": -1.018, "ZBL": 3.157, "Kr–C": 1.79, "Molière": 1.958}], "closest_approach": {"about": "The turning point of a head-on collision with that energy in the centre-of-mass frame, by interpolating each method's energies.", "values": [{"energy_eV": 1, "distance_Å": {"r²SCAN": 1.816, "LDA": 1.772, "PBE0": 1.849, "ωB97M-V": 1.875, "Hartree–Fock": 1.994, "MP2": 1.832, "CCSD(T)": 1.854, "ZBL": 2.663, "Kr–C": 2.371, "Molière": 2.385}, "formulas'_errors_in_%_of_r²SCAN's_distance": {"ZBL": 46.6, "Kr–C": 30.6, "Molière": 31.3}, "of_the_methods_but_Hartree–Fock": {"spread_in_%_of_r²SCAN's_distance": 5.7, "against_ZBL": "all stop the atoms closer together"}}, {"energy_eV": 3, "distance_Å": {"r²SCAN": 1.697, "LDA": 1.667, "PBE0": 1.721, "ωB97M-V": 1.736, "Hartree–Fock": 1.806, "MP2": 1.706, "CCSD(T)": 1.722, "ZBL": 2.22, "Kr–C": 2.05, "Molière": 2.083}, "formulas'_errors_in_%_of_r²SCAN's_distance": {"ZBL": 30.8, "Kr–C": 20.8, "Molière": 22.8}, "of_the_methods_but_Hartree–Fock": {"spread_in_%_of_r²SCAN's_distance": 4.1, "against_ZBL": "all stop the atoms closer together"}}, {"energy_eV": 10, "distance_Å": {"r²SCAN": 1.49, "LDA": 1.474, "PBE0": 1.502, "ωB97M-V": 1.508, "Hartree–Fock": 1.54, "MP2": 1.493, "CCSD(T)": 1.501, "ZBL": 1.782, "Kr–C": 1.706, "Molière": 1.759}, "formulas'_errors_in_%_of_r²SCAN's_distance": {"ZBL": 19.6, "Kr–C": 14.5, "Molière": 18.1}, "of_the_methods_but_Hartree–Fock": {"spread_in_%_of_r²SCAN's_distance": 2.3, "against_ZBL": "all stop the atoms closer together"}}, {"energy_eV": 30, "distance_Å": {"r²SCAN": 1.256, "LDA": 1.249, "PBE0": 1.262, "ωB97M-V": 1.264, "Hartree–Fock": 1.273, "MP2": 1.257, "CCSD(T)": 1.26, "ZBL": 1.432, "Kr–C": 1.403, "Molière": 1.471}, "formulas'_errors_in_%_of_r²SCAN's_distance": {"ZBL": 14.0, "Kr–C": 11.7, "Molière": 17.1}, "of_the_methods_but_Hartree–Fock": {"spread_in_%_of_r²SCAN's_distance": 1.2, "against_ZBL": "all stop the atoms closer together"}}, {"energy_eV": 100, "distance_Å": {"r²SCAN": 1.004, "LDA": 1.001, "PBE0": 1.005, "ωB97M-V": 1.006, "Hartree–Fock": 1.007, "MP2": 1.003, "CCSD(T)": 1.004, "ZBL": 1.097, "Kr–C": 1.09, "Molière": 1.167}, "formulas'_errors_in_%_of_r²SCAN's_distance": {"ZBL": 9.3, "Kr–C": 8.6, "Molière": 16.3}, "of_the_methods_but_Hartree–Fock": {"spread_in_%_of_r²SCAN's_distance": 0.5, "against_ZBL": "all stop the atoms closer together"}}, {"energy_eV": 300, "distance_Å": {"r²SCAN": 0.794, "LDA": 0.792, "PBE0": 0.795, "ωB97M-V": 0.795, "Hartree–Fock": 0.797, "MP2": 0.795, "CCSD(T)": 0.795, "ZBL": 0.833, "Kr–C": 0.831, "Molière": 0.903}, "formulas'_errors_in_%_of_r²SCAN's_distance": {"ZBL": 4.9, "Kr–C": 4.7, "Molière": 13.8}, "of_the_methods_but_Hartree–Fock": {"spread_in_%_of_r²SCAN's_distance": 0.4, "against_ZBL": "all stop the atoms closer together"}}, {"energy_eV": 1000, "distance_Å": {"r²SCAN": 0.568, "LDA": 0.567, "PBE0": 0.568, "ωB97M-V": 0.569, "Hartree–Fock": 0.569, "ZBL": 0.587, "Kr–C": 0.587, "Molière": 0.637}, "formulas'_errors_in_%_of_r²SCAN's_distance": {"ZBL": 3.2, "Kr–C": 3.3, "Molière": 12.0}, "of_the_methods_but_Hartree–Fock": {"spread_in_%_of_r²SCAN's_distance": 0.2, "against_ZBL": "all stop the atoms closer together"}}, {"energy_eV": 3000, "distance_Å": {"r²SCAN": 0.3963, "LDA": 0.3959, "PBE0": 0.3962, "ωB97M-V": 0.3963, "Hartree–Fock": 0.3962, "ZBL": 0.4046, "Kr–C": 0.4056, "Molière": 0.4257}, "formulas'_errors_in_%_of_r²SCAN's_distance": {"ZBL": 2.1, "Kr–C": 2.3, "Molière": 7.4}, "of_the_methods_but_Hartree–Fock": {"spread_in_%_of_r²SCAN's_distance": 0.1, "against_ZBL": "all stop the atoms closer together"}}]}, "momentum_transfer_cross_section": {"about": "The classical scattering integral of 1 − cos θ over the impact area, at that energy in the centre-of-mass frame, by our own quadrature. A calculated curve counts only where it's positive, so the pair's attraction is left out. The nuclear stopping is the energy that the moving atom loses to one at rest, integrated over the impact area, and so is that area times half its loss in a head-on collision. It's for the elements' mean masses, and leaves out electronic stopping.", "values": [{"energy_eV": 100, "area_Å²": {"r²SCAN": 3.65, "LDA": 3.62, "PBE0": 3.66, "ωB97M-V": 3.67, "Hartree–Fock": 3.67, "MP2": 3.64, "CCSD(T)": 3.65, "ZBL": 4.45, "Kr–C": 4.37, "Molière": 4.94}, "formulas'_errors_in_%_of_r²SCAN's_area": {"ZBL": 22.0, "Kr–C": 19.9, "Molière": 35.4}, "nuclear_stopping": {"Ga on Ga": {"energy_in_the_laboratory_eV": 200, "eV_Å²": {"r²SCAN": 365.0, "ZBL": 445.0}}}}, {"energy_eV": 300, "area_Å²": {"r²SCAN": 2.33, "LDA": 2.32, "PBE0": 2.33, "ωB97M-V": 2.34, "Hartree–Fock": 2.34, "MP2": 2.33, "CCSD(T)": 2.33, "ZBL": 2.64, "Kr–C": 2.62, "Molière": 3.07}, "formulas'_errors_in_%_of_r²SCAN's_area": {"ZBL": 13.1, "Kr–C": 12.7, "Molière": 31.7}, "nuclear_stopping": {"Ga on Ga": {"energy_in_the_laboratory_eV": 600, "eV_Å²": {"r²SCAN": 699.0, "ZBL": 791.0}}}}, {"energy_eV": 1000, "area_Å²": {"r²SCAN": 1.27, "LDA": 1.27, "PBE0": 1.27, "ωB97M-V": 1.27, "Hartree–Fock": 1.27, "ZBL": 1.36, "Kr–C": 1.36, "Molière": 1.62}, "formulas'_errors_in_%_of_r²SCAN's_area": {"ZBL": 7.4, "Kr–C": 7.5, "Molière": 27.4}, "nuclear_stopping": {"Ga on Ga": {"energy_in_the_laboratory_eV": 2000, "eV_Å²": {"r²SCAN": 1270.0, "ZBL": 1360.0}}}}, {"energy_eV": 3000, "area_Å²": {"r²SCAN": 0.646, "LDA": 0.644, "PBE0": 0.646, "ωB97M-V": 0.646, "Hartree–Fock": 0.646, "ZBL": 0.679, "Kr–C": 0.683, "Molière": 0.781}, "formulas'_errors_in_%_of_r²SCAN's_area": {"ZBL": 5.2, "Kr–C": 5.7, "Molière": 20.9}, "nuclear_stopping": {"Ga on Ga": {"energy_in_the_laboratory_eV": 6000, "eV_Å²": {"r²SCAN": 1940.0, "ZBL": 2040.0}}}}]}, "electronic_states": {"about": "In r²SCAN. The screening is the energy as a share of the bare nuclei's repulsion. The spin is the excess of electrons with one spin over those with the other, or 2S. Where S² is well over S(S + 1), the determinant mixes several spin states, and its spin needn't be the true ground state's. Other methods' spins are given where their lowest configuration's differs. A dipole is positive if the second atom's end is. The next configuration's energy is over the lowest's, and is given only where one that was run lies within 1 eV. It has to differ in its numbers of σ, π, δ or φ electrons, or of doubly filled orbitals.", "values": [{"distance_Å": 0.25, "screening": 0.178, "electrons": "26 σ, 24 π, 12 δ", "spin": 0, "S²": 0.0, "highest_filled_level_eV": -7.87, "starts_tried": 6}, {"distance_Å": 0.3, "screening": 0.14, "electrons": "26 σ, 24 π, 12 δ", "spin": 0, "S²": 0.0, "highest_filled_level_eV": -7.05, "starts_tried": 8}, {"distance_Å": 0.35, "screening": 0.109, "electrons": "28 σ, 24 π, 10 δ", "spin": 2, "S²": 2.0, "highest_filled_level_eV": -4.42, "next_configuration_eV": 0.25, "starts_tried": 15}, {"distance_Å": 0.4, "screening": 0.0844, "electrons": "28 σ, 24 π, 10 δ", "spin": 2, "S²": 2.0, "highest_filled_level_eV": -4.14, "next_configuration_eV": 0.79, "starts_tried": 22}, {"distance_Å": 0.45, "screening": 0.067, "electrons": "28 σ, 24 π, 10 δ", "spin": 2, "S²": 2.0, "highest_filled_level_eV": -3.76, "next_configuration_eV": 0.25, "starts_tried": 24}, {"distance_Å": 0.5, "screening": 0.0544, "electrons": "26 σ, 28 π, 8 δ", "spin": 0, "S²": 0.0, "highest_filled_level_eV": -2.96, "spin_in_other_methods": {"Hartree–Fock": 2}, "next_configuration_eV": 0.42, "starts_tried": 18}, {"distance_Å": 0.6, "screening": 0.0362, "electrons": "26 σ, 28 π, 8 δ", "spin": 0, "S²": 0.0, "highest_filled_level_eV": -7.43, "starts_tried": 8}, {"distance_Å": 0.7, "screening": 0.0244, "electrons": "26 σ, 28 π, 8 δ", "spin": 0, "S²": 0.0, "highest_filled_level_eV": -7.36, "starts_tried": 7}, {"distance_Å": 0.8, "screening": 0.0168, "electrons": "26 σ, 28 π, 8 δ", "spin": 0, "S²": 0.0, "highest_filled_level_eV": -7.55, "spin_in_other_methods": {"Hartree–Fock": 2}, "starts_tried": 9}, {"distance_Å": 0.9, "screening": 0.0111, "electrons": "27 σ, 27 π, 8 δ", "spin": 2, "S²": 2.01, "highest_filled_level_eV": -5.84, "next_configuration_eV": 0.73, "starts_tried": 11}, {"distance_Å": 1.0, "screening": 0.00736, "electrons": "27 σ, 27 π, 8 δ", "spin": 2, "S²": 2.01, "highest_filled_level_eV": -5.42, "next_configuration_eV": 0.06, "starts_tried": 11}, {"distance_Å": 1.1, "screening": 0.00495, "electrons": "28 σ, 26 π, 8 δ", "spin": 2, "S²": 2.01, "highest_filled_level_eV": -5.71, "next_configuration_eV": 0.39, "starts_tried": 10}, {"distance_Å": 1.2, "screening": 0.00337, "electrons": "28 σ, 26 π, 8 δ", "spin": 2, "S²": 2.01, "highest_filled_level_eV": -5.82, "next_configuration_eV": 0.77, "starts_tried": 10}, {"distance_Å": 1.3, "screening": 0.00231, "electrons": "28 σ, 26 π, 8 δ", "spin": 2, "S²": 2.01, "highest_filled_level_eV": -5.94, "starts_tried": 11}, {"distance_Å": 1.4, "screening": 0.00156, "electrons": "28 σ, 26 π, 8 δ", "spin": 2, "S²": 2.01, "highest_filled_level_eV": -5.9, "starts_tried": 13}, {"distance_Å": 1.5, "screening": 0.00103, "electrons": "28 σ, 26 π, 8 δ", "spin": 2, "S²": 2.01, "highest_filled_level_eV": -5.67, "starts_tried": 13}, {"distance_Å": 1.6, "screening": 0.000644, "electrons": "28 σ, 26 π, 8 δ", "spin": 2, "S²": 2.01, "highest_filled_level_eV": -5.47, "starts_tried": 13}, {"distance_Å": 1.8, "screening": 0.000158, "electrons": "28 σ, 26 π, 8 δ", "spin": 2, "S²": 2.01, "highest_filled_level_eV": -5.1, "starts_tried": 14}, {"distance_Å": 2.0, "screening": -9.71e-05, "electrons": "28 σ, 26 π, 8 δ", "spin": 2, "S²": 2.01, "highest_filled_level_eV": -4.78, "next_configuration_eV": 0.97, "starts_tried": 15}, {"distance_Å": 2.2, "screening": -0.00022, "electrons": "28 σ, 26 π, 8 δ", "spin": 2, "S²": 2.01, "highest_filled_level_eV": -4.52, "next_configuration_eV": 0.51, "starts_tried": 12}]}, "convergence_with_the_basis": [{"distance_Å": 0.4, "r²SCAN_eV": {"double_zeta": 2980.9, "triple_zeta": 2919.5, "quadruple_zeta": 2914.4}, "triple_over_quadruple_in_%": 0.2}, {"distance_Å": 0.8, "r²SCAN_eV": {"double_zeta": 293.4, "triple_zeta": 290.6, "quadruple_zeta": 290.3}, "triple_over_quadruple_in_%": 0.1}, {"distance_Å": 1.3, "r²SCAN_eV": {"double_zeta": 24.65, "triple_zeta": 24.54, "quadruple_zeta": 24.42}, "triple_over_quadruple_in_%": 0.5}, {"distance_Å": 1.6, "r²SCAN_eV": {"double_zeta": 5.643, "triple_zeta": 5.569, "quadruple_zeta": 5.536}, "triple_over_quadruple_in_%": 0.6}], "against_VASP": {"about": "How close VASP's PAW files can come. These are other runs than those above: r²SCAN without spin and with Fermi smearing of 0.3 eV, for the pair and its atoms, so that both codes treat spin and occupations alike. The values are free energies. VASP had its PBE-made files, a cubic box of 11 Å and the stated cutoff. Its error is against PySCF with all electrons, and includes those of its frozen cores, its overlapping spheres, its cutoff and its box, and that of PySCF's basis. The box's reached 3.5% in tests with Cs, at 3 eV. VASP's error is given as a percentage only where the all-electron repulsion is over 3 eV. A null is a run that didn't converge or finish, as VASP's may not where its spheres overlap far.", "values": [{"distance_Å": 0.9, "all_electrons_eV": 171.8, "VASP_eV": {"Ga at 400 eV": 57.03, "Ga_d at 400 eV": 138.2, "Ga_sv_GW at 900 eV": 201.4}, "error_in_%": {"Ga at 400 eV": -66.8, "Ga_d at 400 eV": -19.6, "Ga_sv_GW at 900 eV": 17.2}}, {"distance_Å": 1.0, "all_electrons_eV": 102.3, "VASP_eV": {"Ga at 400 eV": 44.62, "Ga_d at 400 eV": 79.92, "Ga_sv_GW at 900 eV": 108.4}, "error_in_%": {"Ga at 400 eV": -56.4, "Ga_d at 400 eV": -21.9, "Ga_sv_GW at 900 eV": 6.0}}, {"distance_Å": 1.1, "all_electrons_eV": 62.83, "VASP_eV": {"Ga at 400 eV": 34.45, "Ga_d at 400 eV": 48.94, "Ga_sv_GW at 900 eV": 62.54}, "error_in_%": {"Ga at 400 eV": -45.2, "Ga_d at 400 eV": -22.1, "Ga_sv_GW at 900 eV": -0.5}}, {"distance_Å": 1.2, "all_electrons_eV": 39.54, "VASP_eV": {"Ga at 400 eV": 26.06, "Ga_d at 400 eV": 31.99, "Ga_sv_GW at 900 eV": 38.8}, "error_in_%": {"Ga at 400 eV": -34.1, "Ga_d at 400 eV": -19.1, "Ga_sv_GW at 900 eV": -1.9}}, {"distance_Å": 1.3, "all_electrons_eV": 25.21, "VASP_eV": {"Ga at 400 eV": 19.18, "Ga_d at 400 eV": 21.85, "Ga_sv_GW at 900 eV": 24.96}, "error_in_%": {"Ga at 400 eV": -23.9, "Ga_d at 400 eV": -13.3, "Ga_sv_GW at 900 eV": -1.0}}, {"distance_Å": 1.4, "all_electrons_eV": 16.09, "VASP_eV": {"Ga at 400 eV": 13.62, "Ga_d at 400 eV": 15.06, "Ga_sv_GW at 900 eV": 16.06}, "error_in_%": {"Ga at 400 eV": -15.3, "Ga_d at 400 eV": -6.4, "Ga_sv_GW at 900 eV": -0.2}}, {"distance_Å": 1.5, "all_electrons_eV": 10.14, "VASP_eV": {"Ga at 400 eV": 9.239, "Ga_d at 400 eV": 10.15, "Ga_sv_GW at 900 eV": 10.17}, "error_in_%": {"Ga at 400 eV": -8.9, "Ga_d at 400 eV": 0.1, "Ga_sv_GW at 900 eV": 0.3}}, {"distance_Å": 1.6, "all_electrons_eV": 6.2, "VASP_eV": {"Ga at 400 eV": 5.909, "Ga_d at 400 eV": 6.516, "Ga_sv_GW at 900 eV": 6.224}, "error_in_%": {"Ga at 400 eV": -4.7, "Ga_d at 400 eV": 5.1, "Ga_sv_GW at 900 eV": 0.4}}, {"distance_Å": 1.8, "all_electrons_eV": 1.811, "VASP_eV": {"Ga at 400 eV": 1.767, "Ga_d at 400 eV": 1.972, "Ga_sv_GW at 900 eV": 1.807}}, {"distance_Å": 2.0, "all_electrons_eV": -0.134, "VASP_eV": {"Ga at 400 eV": -0.15, "Ga_d at 400 eV": -0.113, "Ga_sv_GW at 900 eV": -0.135}}, {"distance_Å": 2.2, "all_electrons_eV": -0.959, "VASP_eV": {"Ga at 400 eV": -0.961, "Ga_d at 400 eV": -0.955, "Ga_sv_GW at 900 eV": -0.961}}]}, "run_times": ["a free atom's levels in PySCF, in r²SCAN and then Hartree–Fock, to choose its frozen core (1 atoms): 3 s on 16 vCPUs (AMD EPYC).", "all-electron runs of a free atom in PySCF: a search of its configurations in r²SCAN, and then LDA, PBE0, ωB97M-V, Hartree–Fock, MP2 and CCSD(T) (1 atoms): 23 s on 16 vCPUs (AMD EPYC).", "all-electron runs of the pair at each distance in PySCF: a search of its configurations in r²SCAN, and then LDA, PBE0, ωB97M-V, Hartree–Fock, MP2 and CCSD(T) (2 atoms): 1,899 s on 32 vCPUs (AMD EPYC).", "a search of the pair's configurations, in all-electron Hartree–Fock in PySCF (2 atoms): 581 s on 16 vCPUs (AMD EPYC).", "all-electron r²SCAN single points without spin in PySCF, of the pair and its atoms (2 atoms): 90 s on 16 vCPUs (AMD EPYC)."]}